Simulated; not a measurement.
{"formula": "NiGeO3", "space_group": "R-3", "property": "magnetic ordering temperature, exchange couplings and magnons", "method": {"name": "r²SCAN+U (U = 2.4 eV on Ni) fit to collinear orders' energies, with a classical Monte Carlo", "program": "The DFT code and UppASD 6.0.2", "known_error": "On oxides and fluorides with a U it was mostly too low, and came within a quarter of the measured ordering temperature for 7 of 9 in our first test but only 1 of 11 in a second, where it gave 0.1 to 2 times the measured one, and it was far too high for a ferromagnetic iodide."}, "notes": ["The couplings are from the energies of collinear orders, with the relaxed crystal held. 14 runs were made, in cells of up to 20 atoms. The k-meshes have 50 to 100 points.", "The magnons are from linear spin-wave theory without anisotropy.", "The Curie–Weiss temperature is much rougher than an ordering temperature, and can have the wrong sign where couplings compete.", "A coupling's neighbours are the number of such pairs that an atom of its first site has, on average.", "With the same couplings, quantum spins S would have mean-field and Curie–Weiss temperatures (S + 1)/S times as large as these classical ones.", "With a U the couplings and magnons may still be too strong. Classical spins order too low, which can hide that in the temperature.", "The remaining notes are on the crystal's structure and ground state.", "In our tests on oxides of divalent Mn or Ni, the gap in r²SCAN with a U was mostly too narrow, by up to 1.8 eV.", "r²SCAN+U can choose the wrong magnetic order, or give one to a crystal that really has none."], "structure": {"cell": {"a": 4.929, "c": 13.74}, "sites": [["Ni", "6c", 0, 0, 0.1448], ["Ge", "6c", 0, 0, 0.3468], ["O", "18f", 0.0185, 0.3735, 0.9231]], "relaxed_in": "r²SCAN+U (U = 2.4 eV on Ni)", "starting_structure": "a calculated one from the Alexandria database"}, "values": {"neel_temperature_K": 18, "mean_field_temperature_K": 27, "curie_weiss_temperature_K": 7.1, "model_keeps_the_order": true, "magnon_bandwidth_meV": 11, "fastest_magnon_speed_km_per_s": 1.8, "slowest_magnon_speed_km_per_s": 1.1, "mean_spins_with_what_they_induce_μB": {"Ni": 2.0}, "chief_couplings": [{"pair": "Ni–Ni", "distance_Å": 2.91, "neighbours": 3, "spins": "parallel", "J_meV": 1.66}, {"pair": "Ni–Ni", "distance_Å": 3.98, "neighbours": 1, "spins": "opposed", "J_meV": -0.06}, {"pair": "Ni–Ni", "distance_Å": 4.93, "neighbours": 6, "spins": "parallel", "J_meV": 0.06}, {"pair": "Ni–Ni", "distance_Å": 5.39, "neighbours": 6, "spins": "opposed", "J_meV": -0.33}, {"pair": "Ni–Ni", "distance_Å": 5.72, "neighbours": 3, "spins": "parallel", "J_meV": -0.31}, {"pair": "Ni–Ni", "distance_Å": 5.91, "neighbours": 3, "spins": "opposed", "J_meV": -0.18}, {"pair": "Ni–Ni", "distance_Å": 7.31, "neighbours": 6, "spins": "opposed", "J_meV": 0.0}]}, "ground_state": {"method": "r²SCAN+U", "program": "dft", "energy_above_hull_meV_per_atom": 25, "magnetic_order": "antiferromagnetic"}, "notes_on_the_results": {"notes": ["They are fitted to E = −Σ J e·e over pairs of unit vectors, so a positive J favours parallel spins. There are 7 couplings, out to 7.3 Å, which take in those of longer bonds. The fit has no separate term for 2 bonds within that reach. The fit misses the energies by 0.00 meV per spin, where those energies span 6.0 meV per spin.", "All of one atom's couplings add up to: Ni +6.93 meV. In such a sum each counts as positive where it favours this order. In the model, parallel spins lie 2.6 meV per spin above this order, with the structure held.", "In the model this order is stable against every small turn, so no spiral, canting or other order lies lower."]}, "run_times": {"this_property": ["r²SCAN+U single point, 6 runs (spin-polarised): from 9 s (10 atoms, 100 k-points) to 23 s (20 atoms, 50 k-points) on 4 vCPUs (AMD EPYC), summing to 82 s.", "r²SCAN+U single point, 8 runs (20 atoms, 60 k-points, spin-polarised): 12 to 32 s each on 16 vCPUs (AMD EPYC), summing to 2.5 min.", "UppASD, classical Heisenberg Monte Carlo temperature scan with the model's ground state and spin waves (4 spins and 56 couplings per cell, supercells of some thousands of spins): 24 s on 16 vCPUs (AMD EPYC).", "Together these used 52 vCPU-minutes."]}}